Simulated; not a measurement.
{"formula": "Sr9Ni7O21", "space_group": "R-3c", "property": "relaxed structure and formation energy", "method": {"name": "r²SCAN+U (U = 2.4 eV on Ni)", "program": "dft", "known_error": "On oxides and halides with a U in our tests, it missed measured formation enthalpies by 0.03 eV per atom and volumes by 1% on average. Its competing phases and elements may have used one too. Put on one zero, their energies agreed within 0.13 meV per atom in nine of ten, but about one magnetic run in fifty ended in another state."}, "notes": ["A learned potential took the relaxation's first steps, and DFT finished it. No distortion of lower symmetry was looked for, except any that an order of spins or orbitals brings, so the crystal may be unstable against one.", "The hull is built from a list of measured and predicted phases of these elements, in the same method. Most of those were relaxed by a learned potential and then loosely by DFT, which in a few left the potential's cell as it was.", "The energies of the metals with a U, and of O₂, F₂ and Cl₂, each have a shift that is fitted to measured formation enthalpies.", "A label such as Sr1 counts that element's sites, in the structure's order.", "The formation energy is relative to fcc Sr (ferromagnetic in r²SCAN, unlike the real metal; the moments lower that metal by about 8 meV per Sr atom), Ni's fitted energy and O₂'s fitted energy.", "In our tests on oxides of divalent Mn or Ni, the gap in r²SCAN with a U was mostly too narrow, by up to 1.8 eV.", "r²SCAN+U can choose the wrong magnetic order, or give one to a crystal that really has none."], "caution": "Some of these results are doubtful; see the notes after them.", "values": {"formation_energy_eV_per_atom": -2.071, "energy_above_hull_meV_per_atom": 3, "band_gap_eV": 1.55, "gap_is_direct": true, "least_direct_gap_eV": 1.55, "density_g_per_cm3": 5.49, "volume_Å3_per_atom": 12.54, "magnetic_order": "antiferromagnetic", "kind_of_order_is_decided_in_this_method": false, "net_moment_μB_per_formula_unit": 0.0, "dimensions_of_bonding": 3, "is_polar": false, "nearest_neighbours_Å": {"Ni–O": 1.82, "Sr–O": 2.4}, "neighbours": {"Sr1": "10 O at 2.53 to 3.06 Å", "Sr2": "9 O at 2.40 to 2.98 Å", "Ni1, Ni2 and Ni4": "6 O at 1.82 to 1.93 Å [NiO₆ octahedron, angles 81 to 96°]", "Ni3": "6 O (3 at 2.10 and 3 at 2.19 Å) [distorted NiO₆ trigonal prism]", "O1 and O4": "2 Ni at 1.86 to 1.93 Å (80 to 82° apart) and 4 Sr at 2.53 to 2.74 Å", "O2": "2 Ni at 1.82 and 2.10 Å (82° apart) and 4 Sr (2 at 2.40 to 2.60 and 2 at 2.98 to 3.06 Å)", "O3": "2 Ni at 1.86 and 2.19 Å (82° apart) and 4 Sr at 2.50 to 2.81 Å"}, "shortest_distances_of_other_pairs_Å": {"Ni–Ni": 2.44, "Sr–Ni": 3.12, "Sr–Sr": 3.51}, "lowest_mixture_of_other_formulas": [{"formula": "Sr4Ni3O9", "space_group": "P321", "share_of_atoms": 0.865, "formation_energy_eV_per_atom": -2.105, "structure_is_from": "the Materials Project"}, {"formula": "SrNiO3", "space_group": "Pnma", "share_of_atoms": 0.135, "formation_energy_eV_per_atom": -1.87, "structure_is_from": "our own calculations"}], "energy_above_that_mixture_meV_per_atom": 3}, "structure": {"cell": {"a": 9.486, "c": 35.733}, "sites": [["Sr", "18e", 0.3255, 0, 0.25], ["Sr", "36f", 0.0033, 0.3582, 0.3618], ["Ni", "6b", 0, 0, 0], ["Ni", "12c", 0, 0, 0.0683], ["Ni", "12c", 0, 0, 0.1407], ["Ni", "12c", 0, 0, 0.2152], ["O", "18e", 0.8504, 0, 0.25], ["O", "36f", 0.0251, 0.1655, 0.4015], ["O", "36f", 0.0007, 0.1599, 0.3152], ["O", "36f", 0.0191, 0.162, 0.5326]], "relaxed_in": "r²SCAN+U (U = 2.4 eV on Ni)", "before_relaxation": {"source": "a calculated one from the Materials Project", "space_group": "R-3c", "cell": {"a": 9.531, "c": 36.111}, "sites": [["Sr", "18e", 0.3312, 0, 0.25], ["Sr", "36f", 0.002, 0.357, 0.3621], ["Ni", "6b", 0, 0, 0], ["Ni", "12c", 0, 0, 0.0684], ["Ni", "12c", 0, 0, 0.143], ["Ni", "12c", 0, 0, 0.2154], ["O", "18e", 0.85, 0, 0.25], ["O", "36f", 0.0075, 0.1585, 0.402], ["O", "36f", 0.0067, 0.162, 0.3155], ["O", "36f", 0.0113, 0.1591, 0.5324]]}}, "notes_on_the_results": {"notes": ["The lowest orders that were compared lie within 1 meV per magnetic atom of each other, so in this method the crystal would order only below about 10 K, if at all, unless other pairs of spins couple more strongly.", "Through its 10 O, Sr1 shares faces with 6 Sr and 4 Ni, edges with 2 Sr and 2 Ni, and corners with 6 Sr and 4 Ni. Through its 9 O, Sr2 shares faces with 6 Sr and 3 Ni, edges with 2 Sr and 2 Ni, and corners with 4 Sr and 5 Ni. Through their 6 O, Ni1, Ni2 and Ni4 each share faces with 6 Sr and 2 Ni, and corners with 6 Sr. Through its 6 O, Ni3 shares faces with 2 Ni, edges with 9 Sr, and corners with 6 Sr.", "Another structure of this formula, one from the Materials Project in space group P1, lies 8 meV per atom above the crystal.", "The magnetic order is undecided, since the lowest states are too close to rank with confidence.", "Occupations of the d shells' natural orbitals, out of 1 for each spin, with U = 2.4 eV on Ni: Ni1, 1.00 × 3, 0.54 × 2 in both spins; Ni2, majority 1.00 × 3, 0.54 × 2 and minority 1.00 × 3, 0.53 × 2; Ni3, majority 1.00 × 4, 0.99 and minority 0.99 × 3, 0.15 × 2; Ni4, 1.00, 0.99 × 2, 0.54 × 2 in both spins.", "The band gap is direct, at Γ. The valence bands are as high at a point near k = (0.28, 0.22, 0.89), to within 0.01 eV. Here k is in the reciprocal axes of the conventional cell."]}, "run_times": {"relaxation_and_ground_state": ["The learned potential PET-OMat, first guess at the structure, which DFT may not use (74 atoms): 9 s on 4 vCPUs (Intel Xeon).", "r²SCAN+U single point, 5 runs (74 atoms, 16 k-points, spin-polarised): from 97 s (light settings) to 3.0 min on 4 vCPUs, summing to 12 min.", "r²SCAN+U single point, 6 runs (spin-polarised): from 4 s (74 atoms, 16 k-points, light settings) to 6 s (148 atoms, 8 k-points, light settings) on one H100 GPU, summing to 31 s.", "r²SCAN+U single point, 3 runs (spin-polarised): from 27 s (74 atoms, 16 k-points, light settings) to 2.3 min (74 atoms, 50 k-points) on 16 vCPUs, summing to 5.0 min.", "r²SCAN+U relaxation (74 atoms, 16 k-points, spin-polarised, 7 steps): 53 s on 16 vCPUs (AMD EPYC).", "r²SCAN+U single point (74 atoms, 16 k-points, light settings): 32 s on 16 vCPUs (AMD EPYC).", "r²SCAN+U single point with band energies (74 atoms, 50 k-points, bands at 33 k-points, spin-polarised): 3.8 min on 16 vCPUs (AMD EPYC).", "r²SCAN+U single point with band energies (74 atoms, 50 k-points, bands at 27 k-points, spin-polarised): 6 s on one H100 GPU.", "Together these used 3.5 vCPU-hours and 38 s of an H100."]}}